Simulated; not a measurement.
{"material": "R-3m PdCoO₂(01-12) on Cmcm ScSi(010)", "family": "joints between two conductors", "design": {"substrate": "ScSi", "film": "PdCoO2", "fit": 1}, "method": "One abrupt interface between two stoichiometric slabs in vacuum, at 0 K, with the film strained to the substrate. Indices are on the axes of each space group's standard setting. Each crystal was relaxed beforehand in r²SCAN+rVV10 in VASP. The learned potential PET-MAD ranked its faces and endings, and with D3 chose the arrangement, and but for magnetic metals and some other magnets set the film's thinning and inner displacements and each slab's far face, which DFT holds as they are. r²SCAN+rVV10 in our DFT code (PAW, 480 eV, dipole correction) relaxed up to 6 Å on each side of the interface, and the same atoms of each slab alone, for up to three pairs of endings. The values are those of the pair with the highest work of separation less the cost of its two cuts, which is the potential's less what the bare slabs gain in DFT.", "check_against_measurements": {"summary": "The works were compared with published values for 30 pairs. The 6 pairs of solid elements, whose values rest on estimated surface energies, were 0.27 J/m² off (root mean square), but the 24 of a metal on a carbide, nitride or boride, mostly measured as liquid drops and then raised by 28% (the median by which the solid metals' calculated surface energies exceed their liquids' measured surface tensions), were 1.3 J/m² too high on average, and their differences hardly beat predicting none (1.15 against 1.26 J/m²). The work functions of 41 faces, nearly all of elements, were 0.31 eV off, and 0.11 eV too low on average. Works between other compounds, and the distance, are unchecked. About a fifth of the library was added after this comparison: most of its magnets, ordered alloys and semimetals, every crystal of over 24 atoms, and those with Pr, Nd or a noble gas.", "properties": {"work of separation": {"bar": "missed, with an error in a change of 1.18 J/m², against a bar of 0.45 and 1.44 for predicting no change", "least_change_taken_as_resolved": "1.45 J/m²"}, "contact potential": {"bar": "missed, with an error in a change of 0.41 eV, against a bar of 0.30 and 0.82 for predicting no change", "least_change_taken_as_resolved": "0.45 eV"}}}, "warnings": ["Nothing tests how far the two crystals would react in time, or whether this interface could be grown. Other faces, endings or oxygen contents can give very different values."], "substrate": {"formula": "ScSi", "space_group": "Cmcm", "lattice_lengths_A": [3.986, 9.885, 3.663], "face": "(010)", "cells_in_the_ending": 1, "outer_planes_before_relaxing": "Sc, Si at 0.6 Å, Si at 2.2 Å, Sc at 2.8 Å", "on_the_relaxed_bare_face": "each element's outermost atom lies at a depth of 0.0 Å for Sc and 0.4 Å for Si", "bare_work_function_eV": 2.67}, "film": {"formula": "PdCoO2", "space_group": "R-3m", "lattice_lengths_A": [2.817, 2.817, 17.74], "face": "(01-12)", "cells_in_the_ending": 1, "outer_planes_before_relaxing": "O, PdCo at 0.5 Å, O at 1.1 Å, O at 2.4 Å", "on_the_relaxed_bare_face": "each element's outermost atom lies at a depth of 0.0 Å for O, 0.5 Å for Co and 0.6 Å for Pd", "note": "The lattice lengths are the unstrained crystal's, and the bare levels the strained film's.", "bare_work_function_eV": 5.09}, "fit": "6 cells of PdCoO₂(01-12) on 7 of ScSi(010), with [2-1-10] along [10-2], in 102.2 Å² and 204 atoms; the film is strained by +0.6% and −2.0% in the plane and +0.7% along its normal", "values": {"work_of_separation_J_per_m2": 2.37, "shortest_distance_across_A": 1.93, "contact_potential_eV": 2.42}, "standard_errors": {}, "definitions": {"work_of_separation_J_per_m2": "The energy to part the interface into two relaxed slabs, with the film still strained.", "shortest_distance_across_A": "The shortest distance between an atom of the substrate and one of the film.", "contact_potential_eV": "The film's work function less the substrate's, on the bare faces that join."}, "search": ["the learned potential PET-MAD, with D3's dispersion, relaxed 32 placings, and has a work of separation of 2.74 J/m² for this one", "ScSi ends, before relaxing and in one cell of its face, in Sc, Si at 0.6 Å, Si at 2.2 Å, Sc at 2.8 Å", "PdCoO₂ ends, before relaxing and in one cell of its face, in O, PdCo at 0.5 Å, O at 1.1 Å, O at 2.4 Å"], "other_endings": [], "bonding": "shortest distance across 1.93 Å (O–Sc, the film's atom first); contacts within 1.17 times their covalent radii and 0.7 Å of both atoms' shortest: O–Sc 7.8 per nm² at 1.93–2.63 Å, Co–Sc 5.9 per nm² at 2.42–3.21 Å, Pd–Sc 4.9 per nm² at 2.48–2.92 Å", "structure": {"cell_A": [[-7.326, 3.986, 0.0], [-3.663, -11.958, 0.0], [0.0, 0.0, 38.4]], "symbols": "Sc Si Si Sc Sc Si Si Sc Sc Si Si Sc Sc Si Si Sc Sc Si Si Sc Sc Si Si Sc Sc Si Si Sc Sc Si Si Sc Sc Si Si Sc Sc Si Si Sc Sc Si Si Sc Sc Si Si Sc Sc Si Si Sc Sc Si Si Sc Sc Si Si Sc Sc Si Si Sc Sc Si Si Sc Sc Si Si Sc Sc Si Si Sc Sc Si Si Sc Sc Si Si Sc O Co Pd O O Co Pd O O Co Pd O O Co Pd O O Co Pd O O Co Pd O O Co Pd O O Co Pd O O Co Pd O O Co Pd O O Co Pd O O Co Pd O O Co Pd O O Co Pd O O Co Pd O O Co Pd O O Co Pd O O Co Pd O O Co Pd O O Co Pd O O Co Pd O O Co Pd O O Co Pd O O Co Pd O O Co Pd O O Co Pd O O Co Pd O O Co Pd O O Co Pd O O Co Pd O", "substrate_atoms": 84, "positions_from_the_learned_potential_A": [[-6.42, -7.97, 6.82], [-4.58, -5.98, 7.27], [-6.42, -5.98, 8.86], [-4.58, -3.99, 9.46], [-6.41, -5.98, 11.62], [-4.58, -7.97, 12.2], [-6.41, -7.97, 13.79], [-4.58, -5.98, 14.37], [-6.43, -7.98, 16.54], [-4.63, -6.03, 17.09], [-6.41, -5.98, 18.75], [-4.55, -4.0, 19.18], [-6.42, -3.98, 6.82], [-4.58, -1.99, 7.27], [-6.42, -1.99, 8.86], [-4.58, 0.0, 9.46], [-6.41, -1.99, 11.62], [-4.58, -3.99, 12.2], [-6.41, -3.99, 13.79], [-4.58, -1.99, 14.37], [-6.4, -3.97, 16.57], [-4.53, -1.95, 17.09], [-6.3, -1.92, 18.64], [-4.54, 0.05, 19.39], [-6.42, 0.0, 6.82], [-4.58, 2.0, 7.27], [-6.42, 1.99, 8.86], [-8.25, -7.97, 9.46], [-6.41, 1.99, 11.62], [-4.58, -0.0, 12.2], [-6.41, 0.0, 13.79], [-4.58, 1.99, 14.37], [-6.43, -0.01, 16.54], [-4.62, 1.97, 17.04], [-6.45, 1.93, 18.64], [-8.26, -8.12, 19.29], [-2.75, -7.97, 6.82], [-8.25, -1.99, 7.27], [-2.75, -5.98, 8.86], [-8.25, 0.0, 9.46], [-2.75, -5.98, 11.62], [-8.24, -3.99, 12.2], [-2.75, -7.97, 13.79], [-8.24, -1.99, 14.37], [-2.73, -7.98, 16.53], [-8.24, -2.0, 17.12], [-2.81, -6.07, 18.58], [-8.39, -0.07, 19.33], [-2.75, -3.98, 6.82], [-0.92, -1.99, 7.27], [-2.75, -1.99, 8.86], [-0.92, 0.0, 9.46], [-2.75, -1.99, 11.62], [-8.24, -0.0, 12.2], [-2.75, -3.99, 13.79], [-0.92, -1.99, 14.37], [-2.75, -4.01, 16.54], [-0.94, -1.99, 17.13], [-2.73, -1.96, 18.73], [-0.84, 0.11, 19.53], [-2.75, 0.0, 6.82], [-4.58, -9.96, 7.27], [-6.42, -9.96, 8.86], [-4.58, -7.97, 9.46], [-6.41, -9.96, 11.62], [-0.92, -0.0, 12.2], [-2.75, -0.0, 13.79], [-4.58, -9.96, 14.37], [-2.71, 0.02, 16.54], [-4.54, -9.93, 17.13], [-6.44, -9.97, 18.49], [-4.6, -8.0, 19.52], [-10.08, -7.97, 6.82], [-8.25, -5.98, 7.27], [-10.08, -5.98, 8.86], [-8.25, -3.99, 9.46], [-10.07, -5.98, 11.62], [-8.24, -7.97, 12.2], [-10.07, -7.97, 13.79], [-8.24, -5.98, 14.37], [-10.09, -7.96, 16.58], [-8.21, -5.96, 17.14], [-10.03, -5.9, 18.68], [-8.13, -3.82, 19.41], [-3.01, -6.2, 31.58], [-4.74, -6.45, 31.02], [-2.06, -4.57, 31.0], [-4.11, -8.19, 30.56], [-4.56, -6.12, 29.22], [-3.89, -7.79, 28.7], [-3.58, -4.46, 28.67], [-5.66, -8.12, 28.15], [-3.66, -7.36, 26.87], [-5.43, -7.69, 26.33], [-2.68, -5.7, 26.33], [-4.76, -9.36, 25.75], [-5.2, -7.27, 24.48], [-4.54, -8.92, 23.92], [-4.22, -5.62, 23.91], [-3.23, -3.97, 23.4], [-4.32, -8.46, 21.94], [-2.96, -3.5, 21.55], [-3.24, -6.75, 21.42], [-2.19, -5.05, 20.86], [-2.4, 0.45, 31.58], [-4.13, 0.19, 31.02], [-5.12, -9.89, 31.0], [-3.5, -1.55, 30.56], [-3.95, 0.52, 29.22], [-3.28, -1.14, 28.7], [-6.64, -9.78, 28.67], [-5.05, -1.48, 28.15], [-3.04, -0.71, 26.87], [-4.82, -1.05, 26.33], [-2.07, 0.94, 26.33], [-4.15, -2.72, 25.78], [-4.58, -0.63, 24.5], [-3.91, -2.3, 23.94], [-3.6, 1.03, 23.98], [-6.3, -9.28, 23.41], [-3.71, -1.87, 22.09], [-6.14, -8.87, 21.5], [-2.73, -0.2, 21.55], [-5.35, -10.51, 20.88], [-7.9, -3.54, 31.58], [-9.62, -3.79, 31.02], [-6.95, -1.92, 31.0], [-8.99, -5.53, 30.56], [-9.44, -3.46, 29.22], [-8.77, -5.13, 28.7], [-8.47, -1.8, 28.67], [-3.22, -9.45, 28.15], [-8.54, -4.7, 26.87], [-2.99, -9.02, 26.33], [-7.57, -3.05, 26.33], [-9.65, -6.7, 25.81], [-2.77, -8.59, 24.5], [-9.44, -6.29, 23.99], [-9.13, -2.94, 24.03], [-8.14, -1.32, 23.5], [-9.21, -5.88, 22.18], [-7.85, -0.92, 21.61], [-8.22, -4.22, 21.83], [-7.3, -2.61, 21.01], [-7.29, 3.1, 31.58], [-1.68, -1.13, 31.02], [-10.0, -7.23, 31.0], [-1.06, -2.88, 30.56], [-1.51, -0.8, 29.22], [-0.84, -2.47, 28.7], [-4.19, -11.1, 28.67], [-2.61, -2.81, 28.15], [-7.93, 1.95, 26.87], [-2.38, -2.38, 26.33], [-6.95, 3.6, 26.33], [-1.71, -4.05, 25.79], [-2.14, -1.95, 24.49], [-1.47, -3.63, 23.96], [-1.17, -0.29, 23.95], [-3.88, -10.59, 23.38], [-1.19, -3.22, 22.1], [-3.61, -10.15, 21.52], [-7.56, 2.42, 21.58], [-10.27, -7.85, 20.95], [-5.45, -4.87, 31.58], [-7.18, -5.12, 31.02], [-4.5, -3.24, 31.0], [-6.55, -6.86, 30.56], [-7.0, -4.79, 29.22], [-6.33, -6.46, 28.7], [-6.02, -3.13, 28.67], [-8.1, -6.79, 28.15], [-6.1, -6.03, 26.87], [-7.87, -6.37, 26.33], [-5.12, -4.37, 26.33], [-7.2, -8.03, 25.79], [-7.64, -5.95, 24.51], [-6.98, -7.62, 23.97], [-6.63, -4.31, 23.99], [-5.68, -2.65, 23.41], [-6.8, -7.23, 22.1], [-5.49, -2.24, 21.54], [-5.83, -5.59, 21.39], [-4.76, -3.89, 21.11], [-4.84, 1.78, 31.58], [-6.57, 1.52, 31.02], [-7.56, -8.56, 31.0], [-5.94, -0.22, 30.56], [-6.39, 1.85, 29.22], [-5.72, 0.18, 28.7], [-9.08, -8.45, 28.67], [-7.49, -0.15, 28.15], [-5.49, 0.62, 26.87], [-7.26, 0.28, 26.33], [-4.51, 2.27, 26.33], [-6.59, -1.39, 25.79], [-7.03, 0.68, 24.51], [-6.35, -0.98, 23.97], [-6.06, 2.35, 24.03], [-8.76, -7.97, 23.53], [-6.11, -0.58, 22.12], [-8.57, -7.52, 21.67], [-5.18, 1.13, 21.62], [-7.92, -9.14, 21.03]], "relaxed_positions_A": [[-6.42, -7.97, 6.82], [-4.58, -5.98, 7.27], [-6.42, -5.98, 8.86], [-4.58, -3.99, 9.46], [-6.41, -5.98, 11.62], [-4.58, -7.97, 12.2], [-6.41, -7.97, 13.79], [-4.58, -5.98, 14.37], [-6.43, -7.99, 16.54], [-4.63, -6.05, 17.11], [-6.42, -6.05, 18.78], [-4.58, -4.02, 19.23], [-6.42, -3.98, 6.82], [-4.58, -1.99, 7.27], [-6.42, -1.99, 8.86], [-4.58, 0.0, 9.46], [-6.41, -1.99, 11.62], [-4.58, -3.99, 12.2], [-6.41, -3.99, 13.79], [-4.58, -1.99, 14.37], [-6.41, -3.99, 16.58], [-4.55, -1.97, 17.12], [-6.33, -1.92, 18.72], [-4.57, 0.01, 19.41], [-6.42, 0.0, 6.82], [-4.58, 2.0, 7.27], [-6.42, 1.99, 8.86], [-8.25, -7.97, 9.46], [-6.41, 1.99, 11.62], [-4.58, 0.0, 12.2], [-6.41, 0.0, 13.79], [-4.58, 1.99, 14.37], [-6.43, -0.01, 16.55], [-4.61, 1.97, 17.07], [-6.45, 1.91, 18.66], [-8.27, -8.18, 19.35], [-2.75, -7.97, 6.82], [-8.25, -1.99, 7.27], [-2.75, -5.98, 8.86], [-8.25, 0.0, 9.46], [-2.75, -5.98, 11.62], [-8.24, -3.99, 12.2], [-2.75, -7.97, 13.79], [-8.24, -1.99, 14.37], [-2.73, -7.99, 16.55], [-8.23, -2.0, 17.15], [-2.8, -6.08, 18.59], [-8.4, -0.05, 19.39], [-2.75, -3.98, 6.82], [-0.92, -1.99, 7.27], [-2.75, -1.99, 8.86], [-0.92, 0.0, 9.46], [-2.75, -1.99, 11.62], [-8.24, 0.0, 12.2], [-2.75, -3.99, 13.79], [-0.92, -1.99, 14.37], [-2.75, -4.01, 16.55], [-0.94, -2.01, 17.14], [-2.75, -1.98, 18.79], [-0.84, 0.13, 19.57], [-2.75, 0.0, 6.82], [-4.58, -9.96, 7.27], [-6.42, -9.96, 8.86], [-4.58, -7.97, 9.46], [-6.41, -9.96, 11.62], [-0.92, 0.0, 12.2], [-2.75, 0.0, 13.79], [-4.58, -9.96, 14.37], [-2.72, 0.0, 16.55], [-4.55, -9.94, 17.16], [-6.44, -9.98, 18.55], [-4.57, -8.01, 19.62], [-10.08, -7.97, 6.82], [-8.25, -5.98, 7.27], [-10.08, -5.98, 8.86], [-8.25, -3.99, 9.46], [-10.07, -5.98, 11.62], [-8.24, -7.97, 12.2], [-10.07, -7.97, 13.79], [-8.24, -5.98, 14.37], [-10.1, -7.97, 16.59], [-8.22, -5.99, 17.16], [-10.03, -5.9, 18.77], [-8.12, -3.86, 19.44], [-3.02, -6.2, 31.63], [-4.74, -6.45, 31.07], [-2.07, -4.57, 31.05], [-4.11, -8.19, 30.61], [-4.56, -6.12, 29.27], [-3.89, -7.79, 28.75], [-3.59, -4.46, 28.72], [-5.66, -8.12, 28.2], [-3.66, -7.36, 26.92], [-5.43, -7.7, 26.38], [-2.68, -5.7, 26.38], [-4.76, -9.36, 25.81], [-5.2, -7.25, 24.54], [-4.54, -8.91, 23.97], [-4.21, -5.6, 23.98], [-3.22, -3.95, 23.44], [-4.3, -8.42, 22.0], [-2.95, -3.45, 21.61], [-3.21, -6.71, 21.52], [-2.2, -5.01, 20.95], [-2.41, 0.45, 31.63], [-4.13, 0.19, 31.07], [-5.12, -9.89, 31.05], [-3.5, -1.55, 30.61], [-3.95, 0.52, 29.27], [-3.28, -1.15, 28.75], [-6.64, -9.78, 28.72], [-5.05, -1.48, 28.2], [-3.05, -0.71, 26.92], [-4.82, -1.05, 26.38], [-2.07, 0.94, 26.38], [-4.15, -2.72, 25.83], [-4.58, -0.62, 24.55], [-3.92, -2.29, 23.99], [-3.59, 1.05, 24.05], [-6.3, -9.27, 23.47], [-3.7, -1.83, 22.17], [-6.12, -8.81, 21.51], [-2.72, -0.15, 21.65], [-5.35, -10.49, 20.96], [-7.9, -3.54, 31.63], [-9.62, -3.79, 31.07], [-6.95, -1.92, 31.05], [-9.0, -5.53, 30.61], [-9.45, -3.46, 29.27], [-8.78, -5.13, 28.75], [-8.47, -1.8, 28.72], [-3.22, -9.45, 28.2], [-8.54, -4.7, 26.92], [-2.99, -9.02, 26.38], [-7.57, -3.05, 26.38], [-9.65, -6.71, 25.85], [-2.77, -8.58, 24.55], [-9.44, -6.28, 24.03], [-9.12, -2.92, 24.11], [-8.14, -1.31, 23.53], [-9.22, -5.8, 22.24], [-7.8, -0.85, 21.59], [-8.2, -4.14, 21.9], [-7.26, -2.59, 21.04], [-7.29, 3.1, 31.63], [-1.69, -1.14, 31.07], [-10.0, -7.23, 31.05], [-1.06, -2.88, 30.61], [-1.51, -0.81, 29.27], [-0.84, -2.47, 28.75], [-4.2, -11.11, 28.72], [-2.61, -2.81, 28.2], [-7.93, 1.94, 26.92], [-2.38, -2.38, 26.38], [-6.96, 3.6, 26.38], [-1.71, -4.05, 25.84], [-2.14, -1.94, 24.55], [-1.46, -3.62, 24.01], [-1.17, -0.28, 24.0], [-3.88, -10.58, 23.43], [-1.17, -3.18, 22.18], [-3.61, -10.12, 21.56], [-7.54, 2.47, 21.69], [-10.27, -7.82, 21.01], [-5.46, -4.87, 31.63], [-7.18, -5.12, 31.07], [-4.51, -3.24, 31.05], [-6.55, -6.86, 30.61], [-7.0, -4.79, 29.27], [-6.34, -6.46, 28.75], [-6.03, -3.13, 28.72], [-8.11, -6.8, 28.2], [-6.1, -6.03, 26.92], [-7.87, -6.37, 26.38], [-5.13, -4.38, 26.38], [-7.2, -8.04, 25.84], [-7.65, -5.94, 24.56], [-6.98, -7.61, 24.01], [-6.63, -4.28, 24.06], [-5.68, -2.63, 23.46], [-6.76, -7.16, 22.18], [-5.45, -2.19, 21.56], [-5.77, -5.52, 21.6], [-4.73, -3.85, 21.15], [-4.85, 1.77, 31.63], [-6.57, 1.52, 31.07], [-7.56, -8.56, 31.05], [-5.94, -0.22, 30.61], [-6.39, 1.85, 29.27], [-5.73, 0.18, 28.75], [-9.08, -8.45, 28.72], [-7.49, -0.15, 28.2], [-5.49, 0.62, 26.92], [-7.26, 0.28, 26.38], [-4.52, 2.27, 26.38], [-6.59, -1.4, 25.84], [-7.02, 0.7, 24.56], [-6.35, -0.97, 24.01], [-6.05, 2.37, 24.08], [-8.76, -7.95, 23.53], [-6.07, -0.54, 22.17], [-8.53, -7.39, 21.67], [-5.14, 1.18, 21.69], [-7.9, -9.08, 21.11]], "largest_force_eV_per_A": 0.065}, "run_times": ["structure search with the learned potential PET-MAD and D3 (204 atoms): 344 s on 16 vCPUs (AMD EPYC).", "r²SCAN+rVV10 relaxation of a slab in our DFT code, 3 runs (84 to 204 atoms): 48 to 1,157 s each on 16 vCPUs (Intel Xeon).", "r²SCAN+rVV10 single point of a slab in our DFT code (204 atoms): 357 s on 60 vCPUs (AMD EPYC).", "r²SCAN+rVV10 single point of a slab in our DFT code, 2 runs (84 to 120 atoms): 78 to 213 s each on 16 vCPUs (Intel Xeon)."]}